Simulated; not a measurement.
{"material": "amorphous SiO₂/largely crystalline HfO₂ with an oxide layer of 50% Po and 50% Zr", "family": "dipole layers between amorphous silica and largely crystalline hafnia", "design": {"dopant": "Zr", "codopant": "Po", "share": 50}, "added_cations_1e14_per_cm2": {"Po": 3.63, "Zr": 3.63}, "method": "Learned potentials made this structure. NEP89 quenched the two films, and PET-MAD relaxed them, and then, with every mass set to 25 u, melted the middle of the stack at 5000 K, held it at 3200 K for 4.5 ps, cooled it to 1400 K in 9 ps and then to 100 K, and relaxed it. r²SCAN at 500 eV (PAW, Γ point, dipole correction) then relaxed it for up to 12 steps, towards 0.12 eV/Å. Atoms tagged 0 stayed where the potentials put them, and those tagged 2 moved as one body. The undoped stacks' and crystalline oxides' values were calculated beforehand in the DFT code, with the same PAW files. A threshold shift is the vacuum step of a blank, which is the same stack with a layer of HfO₂, less this stack's.", "check_against_measurements": "This method missed its check: for six elements, differences between mean shifts were 0.32 V off, where 0.25 was allowed and predicting no change gives 0.44. That supports a large change's direction, and not its size. The other quantities are unchecked. No measured shift was compared for Po. No measured shift was compared for Zr.", "limits": "There is no silicon channel, gate metal or fixed charge, and the layer was put at the interface by hand. The potentials have no explicit long-range electrostatics. PET-MAD's energies favour large dipoles more than r²SCAN's do, so it probably exaggerates differences between layers. The slab's free faces can set its gap. The melt's height is fixed by an assumed volume for each oxide, which the added thickness mostly repeats.", "note": "This is one small glass. Its step scatters from glass to glass by 0.6 to 1.2 V, depending on the layer, so only the mean of many is a prediction. A state's shares are as the DFT code divides it among the atoms, and another division would give other shares.", "zero_of_the_shifts": "The blank only adds HfO₂ to HfO₂, which should shift nothing, yet its vacuum step lies 0.26 ± 0.05 V from that of the stack with no layer, for an unknown cause. So the zero of these shifts is unsure by about that much, and those from the blank were mostly more negative than the measured ones.", "threshold_shift_of_all_cells_V": {"mean": -0.656, "standard_error": 0.065, "cells": 125, "mean_from_the_stack_with_no_layer": -0.385}, "r2SCAN": {"vacuum_step_hafnia_less_silica_eV": -1.222, "slab_gap_eV": 1.006, "highest_filled_state_shares": {"Si": 0.07, "O": 0.91, "Hf": 0.0, "Zr": 0.0, "Po": 0.01}, "lowest_empty_state_shares": {"Si": 0.05, "O": 0.46, "Hf": 0.0, "Zr": 0.01, "Po": 0.49}, "threshold_shift_V": -0.92, "largest_force_left_eV_per_angstrom": 0.064, "dopants": {"Po": {"effective_coordination_number": 3.52, "oxygen_bond_angstrom": 2.089, "share_of_its_oxygens_on_Si": 0.62, "share_of_its_oxygens_on_Hf": 0.25}, "Zr": {"effective_coordination_number": 5.28, "oxygen_bond_angstrom": 2.078, "share_of_its_oxygens_on_Si": 0.33, "share_of_its_oxygens_on_Hf": 0.57}}, "Si_O_Si_bridges": 37, "oxygens_on_one_Si": 22, "O_O_bonds": 0}, "structure_from_the_learned_potentials": {"cell_angstrom": [10.5, 10.5, 30.0], "elements": "Si Si O O O Si O Si Si O O Si O O Si O O O O O O Si O O Si Si Si Si O O O Si O O O O Si O Si O O O O O Si O O O Si O O Si O Si O O Si O O O Si O Si O O O O O Si O Si O Hf O Hf O O O O O O O O O Hf Hf Hf Hf O O O O O O O Hf Hf Hf O O O O O Hf Hf O O O O Hf O Hf O O O Hf O Hf Hf O Hf O O Hf O O O O Hf Hf Hf O Hf O O O O O Hf O Hf O O O O O O O O O O O Zr Po O O O Zr O Zr Po O O Zr Po O Po O", "tags": "110100111011100001001011010000100110001000000011011111000101111100111011111111111121212121222112112221222221222212122122121212212121112121111222111111111111111111111111", "positions_angstrom": [[9.482, 9.806, 13.072], [5.73, 7.512, 9.805], [6.332, 1.3, 5.467], [5.074, 7.309, 13.393], [5.314, 8.679, 8.674], [4.929, 1.329, 6.321], [4.15, 0.187, 10.228], [8.8, 3.93, 10.713], [2.174, 4.109, 13.083], [9.841, 3.925, 7.194], [7.418, 3.832, 11.642], [1.125, 8.572, 16.051], [1.287, 1.002, 10.858], [1.359, 10.039, 5.714], [8.41, 9.022, 7.661], [3.289, 8.158, 5.894], [5.456, 6.79, 6.69], [9.86, 5.142, 10.797], [3.045, 9.826, 7.907], [9.927, 9.384, 7.232], [4.489, 6.565, 10.28], [8.284, 3.799, 7.656], [1.683, 3.418, 11.692], [3.17, 5.385, 12.863], [10.483, 0.13, 6.359], [7.183, 4.812, 12.988], [7.74, 1.018, 6.241], [6.879, 6.454, 7.385], [4.402, 2.863, 6.401], [0.426, 1.409, 7.229], [9.624, 2.613, 11.238], [3.821, 6.833, 6.673], [3.861, 0.31, 5.63], [4.542, 5.2, 18.387], [1.472, 10.051, 15.415], [8.003, 7.577, 7.056], [0.567, 2.962, 7.62], [3.082, 6.84, 8.151], [0.691, 2.486, 10.774], [7.867, 2.301, 7.228], [8.279, 9.181, 9.253], [9.19, 0.723, 5.488], [6.716, 6.516, 9.004], [3.444, 5.372, 6.047], [4.472, 10.071, 8.68], [1.948, 3.514, 7.046], [4.491, 2.527, 18.576], [2.552, 8.225, 11.916], [2.856, 9.693, 6.276], [2.402, 8.258, 17.061], [8.099, 4.25, 14.181], [3.328, 5.825, 9.354], [8.526, 10.099, 11.785], [8.111, 3.652, 15.707], [8.104, 3.951, 9.248], [0.556, 2.949, 9.238], [3.469, 4.04, 6.996], [6.479, 8.462, 10.968], [7.447, 10.14, 7.023], [7.598, 6.263, 12.514], [4.502, 5.857, 13.736], [4.505, 1.627, 15.447], [0.291, 6.146, 9.805], [0.16, 7.563, 10.662], [3.98, 4.497, 8.501], [5.157, 0.792, 7.854], [1.903, 5.632, 10.083], [6.805, 0.598, 10.244], [4.097, 1.686, 13.906], [7.414, 4.981, 6.96], [7.565, 9.663, 10.589], [10.356, 6.276, 8.329], [7.512, 6.734, 20.432], [7.957, 7.997, 18.816], [7.762, 1.405, 20.374], [7.409, 2.202, 15.629], [9.21, 0.044, 20.114], [9.568, 0.757, 16.901], [3.333, 0.425, 13.251], [4.146, 10.218, 18.692], [7.524, 2.54, 18.829], [9.383, 7.309, 20.972], [2.405, 9.51, 24.524], [5.919, 7.977, 20.679], [2.403, 2.826, 22.999], [0.533, 5.326, 15.911], [5.902, 8.075, 23.004], [7.763, 0.324, 15.779], [4.153, 6.672, 22.518], [5.745, 7.551, 17.343], [9.405, 9.506, 24.529], [7.653, 9.194, 22.712], [2.402, 1.45, 24.471], [7.339, 10.076, 17.612], [3.886, 7.678, 19.007], [4.155, 0.161, 24.096], [7.742, 6.485, 17.178], [0.771, 1.338, 20.43], [2.404, 6.7, 24.474], [0.654, 9.193, 22.709], [0.656, 6.673, 22.518], [0.983, 4.559, 14.044], [0.653, 3.944, 22.706], [5.903, 2.827, 22.999], [7.654, 0.159, 24.097], [2.401, 4.258, 24.525], [7.652, 6.674, 22.518], [5.817, 5.336, 20.695], [4.152, 1.422, 22.515], [7.654, 5.41, 24.098], [0.656, 1.422, 22.513], [9.404, 2.826, 22.998], [2.344, 7.892, 20.917], [5.905, 4.255, 24.528], [2.353, 2.513, 20.778], [4.153, 5.41, 24.1], [7.655, 1.422, 22.514], [5.886, 9.074, 18.795], [0.654, 5.409, 24.096], [9.404, 6.697, 24.472], [9.529, 9.523, 18.38], [4.154, 3.944, 22.711], [0.884, 0.124, 18.747], [9.404, 8.076, 23.003], [9.203, 8.259, 13.438], [4.157, 9.196, 22.707], [9.404, 1.446, 24.467], [2.516, 0.036, 20.68], [2.405, 8.076, 23.002], [2.372, 9.199, 19.161], [0.654, 0.161, 24.095], [7.7, 5.376, 19.031], [4.019, 6.238, 20.382], [9.672, 6.13, 17.047], [5.903, 9.504, 24.533], [0.535, 8.124, 19.076], [9.404, 4.256, 24.526], [1.087, 7.252, 15.076], [3.881, 6.668, 17.112], [9.559, 2.505, 20.896], [0.776, 6.714, 20.434], [5.905, 1.444, 24.466], [7.654, 3.944, 22.709], [5.901, 6.695, 24.474], [5.857, 2.652, 20.858], [1.919, 2.184, 17.088], [9.351, 0.399, 14.255], [7.182, 4.56, 16.691], [7.468, 7.029, 15.324], [6.108, 0.158, 20.206], [5.602, 4.687, 13.357], [4.207, 5.817, 15.33], [2.469, 10.153, 11.703], [3.633, 3.208, 16.814], [6.906, 9.775, 14.371], [5.395, 1.814, 12.806], [9.735, 3.59, 16.039], [4.225, 1.21, 20.244], [2.237, 5.392, 20.21], [6.182, 3.947, 19.156], [0.765, 7.412, 12.606], [3.092, 2.968, 13.832], [2.179, 5.185, 16.972], [7.004, 7.858, 13.698], [0.51, 1.388, 15.633], [10.145, 8.739, 16.656], [5.5, 1.971, 10.819], [0.569, 9.602, 12.628]]}, "structure_after_r2SCAN": {"cell_angstrom": [10.5, 10.5, 30.0], "elements": "Si Si O O O Si O Si Si O O Si O O Si O O O O O O Si O O Si Si Si Si O O O Si O O O O Si O Si O O O O O Si O O O Si O O Si O Si O O Si O O O Si O Si O O O O O Si O Si O Hf O Hf O O O O O O O O O Hf Hf Hf Hf O O O O O O O Hf Hf Hf O O O O O Hf Hf O O O O Hf O Hf O O O Hf O Hf Hf O Hf O O Hf O O O O Hf Hf Hf O Hf O O O O O Hf O Hf O O O O O O O O O O O Zr Po O O O Zr O Zr Po O O Zr Po O Po O", "tags": "110100111011100001001011010000100110001000000011011111000101111100111011111111111121212121222112112221222221222212122122121212212121112121111222111111111111111111111111", "positions_angstrom": [[9.502, 9.379, 13.087], [5.703, 7.483, 9.789], [6.332, 1.3, 5.467], [5.145, 6.818, 13.339], [5.314, 8.679, 8.674], [4.929, 1.329, 6.321], [4.132, 0.132, 10.219], [8.803, 3.72, 10.682], [2.123, 3.741, 13.028], [9.841, 3.925, 7.194], [7.328, 3.33, 11.53], [1.096, 7.858, 16.075], [1.105, 0.701, 10.598], [1.359, 10.039, 5.714], [8.41, 9.022, 7.661], [3.289, 8.158, 5.894], [5.456, 6.79, 6.69], [9.888, 4.9, 10.878], [3.045, 9.826, 7.907], [9.927, 9.384, 7.232], [4.475, 6.522, 10.262], [8.284, 3.799, 7.656], [1.749, 3.006, 11.622], [3.042, 5.097, 12.822], [10.483, 0.13, 6.359], [7.075, 4.252, 12.937], [7.74, 1.018, 6.241], [6.879, 6.454, 7.385], [4.402, 2.863, 6.401], [0.426, 1.409, 7.229], [9.601, 2.374, 11.159], [3.821, 6.833, 6.673], [3.861, 0.31, 5.63], [4.508, 4.387, 18.284], [1.489, 9.329, 15.445], [8.003, 7.577, 7.056], [0.567, 2.962, 7.62], [3.082, 6.84, 8.151], [0.657, 2.236, 10.672], [7.867, 2.301, 7.228], [8.279, 9.181, 9.253], [9.19, 0.723, 5.488], [6.716, 6.516, 9.004], [3.444, 5.372, 6.047], [4.472, 10.071, 8.68], [1.948, 3.514, 7.046], [4.452, 1.723, 18.598], [2.608, 8.063, 11.703], [2.856, 9.693, 6.276], [2.356, 7.491, 17.084], [7.872, 3.488, 14.082], [3.303, 5.799, 9.343], [8.553, 9.84, 11.859], [8.025, 2.924, 15.615], [8.104, 3.951, 9.248], [0.556, 2.949, 9.238], [3.469, 4.04, 6.996], [6.484, 8.346, 10.98], [7.447, 10.14, 7.023], [7.632, 5.658, 12.484], [4.456, 5.414, 13.648], [4.297, 1.1, 15.416], [0.225, 5.961, 9.832], [0.105, 7.336, 10.758], [3.98, 4.497, 8.501], [5.157, 0.792, 7.854], [1.891, 5.532, 10.082], [6.858, 0.512, 10.377], [3.994, 1.346, 13.874], [7.414, 4.981, 6.96], [7.581, 9.542, 10.635], [10.227, 6.152, 8.404], [7.496, 5.838, 20.418], [7.906, 7.146, 18.839], [7.739, 0.555, 20.366], [7.338, 1.468, 15.659], [9.196, -0.818, 20.144], [9.586, 0.093, 17.015], [3.102, 0.243, 13.11], [4.116, 9.397, 18.726], [7.493, 1.698, 18.809], [9.368, 6.387, 20.944], [2.393, 8.587, 24.516], [5.888, 7.071, 20.677], [2.391, 1.903, 22.99], [0.442, 4.671, 15.828], [5.89, 7.152, 22.996], [7.806, -0.37, 15.904], [4.141, 5.748, 22.51], [5.729, 6.778, 17.286], [9.393, 8.583, 24.52], [7.641, 8.27, 22.703], [2.39, 0.527, 24.463], [7.357, 9.264, 17.677], [3.905, 6.867, 18.99], [4.143, -0.762, 24.088], [7.655, 5.716, 17.138], [0.748, 0.47, 20.425], [2.392, 5.777, 24.465], [0.642, 8.27, 22.7], [0.644, 5.749, 22.509], [0.837, 4.08, 13.892], [0.641, 3.02, 22.697], [5.891, 1.904, 22.99], [7.642, -0.764, 24.089], [2.389, 3.335, 24.517], [7.64, 5.75, 22.51], [5.78, 4.449, 20.662], [4.14, 0.499, 22.506], [7.642, 4.487, 24.089], [0.644, 0.498, 22.504], [9.392, 1.903, 22.99], [2.346, 6.98, 20.901], [5.893, 3.332, 24.519], [2.351, 1.633, 20.762], [4.141, 4.487, 24.091], [7.643, 0.499, 22.506], [5.867, 8.252, 18.845], [0.642, 4.486, 24.088], [9.392, 5.774, 24.463], [9.512, 8.628, 18.461], [4.142, 3.021, 22.702], [0.868, -0.764, 18.754], [9.392, 7.153, 22.994], [9.257, 7.804, 13.334], [4.145, 8.273, 22.699], [9.392, 0.523, 24.459], [2.478, -0.839, 20.706], [2.393, 7.153, 22.993], [2.357, 8.345, 19.194], [0.642, -0.762, 24.086], [7.64, 4.534, 18.962], [4.012, 5.408, 20.374], [9.601, 5.435, 16.995], [5.891, 8.581, 24.524], [0.513, 7.232, 19.085], [9.392, 3.333, 24.517], [1.026, 6.579, 15.067], [3.866, 5.935, 17.086], [9.543, 1.638, 20.878], [0.769, 5.805, 20.428], [5.893, 0.521, 24.457], [7.642, 3.021, 22.7], [5.889, 5.772, 24.465], [5.858, 1.768, 20.847], [1.839, 1.46, 17.265], [9.372, -0.164, 14.378], [7.107, 3.838, 16.597], [7.518, 6.296, 15.244], [6.104, -0.714, 20.212], [5.459, 4.199, 13.116], [4.197, 5.274, 15.234], [2.393, 9.979, 11.49], [3.514, 2.524, 16.932], [6.965, 9.124, 14.469], [5.361, 1.397, 12.874], [9.66, 2.919, 15.868], [4.182, 0.374, 20.256], [2.258, 4.53, 20.117], [6.141, 3.08, 19.139], [0.947, 7.187, 12.557], [3.118, 2.72, 13.83], [2.123, 4.428, 16.838], [7.11, 7.285, 13.693], [0.534, 0.643, 15.767], [10.105, 8.072, 16.645], [5.584, 1.869, 10.968], [0.595, 9.317, 12.63]]}, "run_times": ["melt and quench of 2 cells with the learned potential PET-MAD, 64 runs (168 atoms): 2,238 to 5,325 s each on 4 vCPUs (AMD EPYC, Intel Xeon).", "r²SCAN relaxation, 127 runs (168 atoms): 553 to 5,381 s each on 16 vCPUs (AMD EPYC, Intel Xeon).", "HSE06 single point, 4 runs (168 atoms): 785 to 1,457 s each on 16 vCPUs (AMD EPYC, Intel Xeon)."]}